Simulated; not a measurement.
{"capacitor": "A film of polar (Pca2₁) Hf₀.₅Zr₀.₅O₂ (001), 10 cation planes thick, at the polar bulk's lattice, between O-ended RuO₂(100) electrodes", "model": "It's a periodic stack at 0 K, which starts as one domain with abrupt, coherent interfaces, though the search may move their outermost anions. One slab of the electrode joins the film's top to the next image's bottom, which shorts the capacitor. The cell's area is 79.2 Å², each plane has 6 of the film's cations, and the electrodes are strained onto it. The alloy is one ordered arrangement, with the same composition in every layer, so its gap can differ from a random alloy's. Unless a change is named, the film starts stoichiometric, with each face ending in half of a plane of O, one for each outermost cation. Polarisation is counted from the cubic fluorite's, with every O kept between its two planes of cations.", "method": "Plane-wave PAW DFT in VASP 6.6.1 at 520 eV, with 2 irreducible k-points, Gaussian smearing of 0.15 eV and no spin. For each face the learned potential PET-MAD proposed structures, from a basin-hopping search of the registry and the outermost atoms' places, at one orientation of the electrode. Where it found several low ones, they were ranked by three DFT steps each, in a film of 6 cation planes whose middle was held as in the bulk. The whole stack's atoms and its third cell vector were then relaxed in r²SCAN+rVV10, with PET-MAD proposing the steps. Every other method is a single point on that structure. A barrier is the distance from the Fermi level to the film's band edge, extrapolated to its outermost cations along the straight line of the electrostatic potential at its middle's atoms, whose slope is the field. In a polar (001) fluorite that line is fitted with a tail from each face, which falls to 31% a plane, so its field is the one that the middle would have without the faces' distortions. r²SCAN+rVV10's edges are those of a crystal that repeats the film's middle, on a Γ-centred mesh and without spin–orbit coupling. Each other method's edges are those, moved by its difference from r²SCAN+rVV10 in the bulk. r²SCAN+rVV10, PBEsol, LDA and RPBE, whose gaps are too small, are each self-consistent in the whole stack, as is TASK, whose gap is wider. The values with HSE06's edges keep r²SCAN+rVV10's potential and Fermi level in the stack. The polarisation is the Berry phase of the crystal that repeats the middle, and the displacement field adds the electrons' response to the film's field, by PBEsol's optical permittivity. A layer's offset is null where it lacks a fifth or more of the bulk's anions. A contact is a pair within 1.2 times the sum of its covalent radii, and isn't a bond where anions lie between two metals.", "known_errors": "These ideal interfaces miss our marks against measured ones, which are rough, oxidised and full of defects. Our 52 barriers with HSE06's edges are a mean of 0.6 eV (28%) off, counting three that we couldn't calculate as wholly wrong, and their changes between electrodes 0.47 eV (94%), with 71% of signs right. In GaN the Fermi level always came out too near the valence band, by up to 1.2 eV. In our own tests, HSE06 in the whole stack differed from its edges alone by a mean of 0.15 eV, and by up to 0.7 (25%). An electrode twice as thick moved two stacks' barriers by up to 0.07 eV (3%), and Quantum ESPRESSO matched VASP's PBEsol barriers to a mean of 0.01 eV (under 1%). The barriers' changes on switching also miss our mark. Eight are a mean of 0.7 eV (130%) from measured ones, which is worse than guessing no change. SrRuO₃'s screening length on BaTiO₃ is 2.1 and 3.4 times two measured ones. An electrode twice as thick moved two stacks' changes by 0.05 eV (14 and 10%). Faces of nearly the same energy can have very different barriers, and the search can miss a lower one. Between HfO₂, Hf₀.₅Zr₀.₅O₂ and ZrO₂ on one electrode, beyond the usual shift between those films, 30% of the barriers differed by over 0.25 eV (14% of their mean), and the worst by 2.5 eV, which can reverse the change on switching. So such a difference may come from the face that was found, and not from the film or electrode.", "numerical_checks": "The relaxation took 7 DFT points, and left a largest force of 0.026 eV/Å. With the faces' tails fitted, r²SCAN+rVV10's voltage across the film, as the top's barrier less the bottom's, is -1.63 V, where a plain line gives -1.59. A single point with spin ended with moments of up to 1.38 µB, on Ru, and an energy 1.503 eV a cell lower. A finer k-mesh moves PBEsol's barriers by up to 0.006 eV (0.1% of its gap), and the voltage across the film from -1.470 to -1.465 V (by 0%). Spin moves r²SCAN+rVV10's barriers by up to 0.113 eV (2.5% of its gap), and the voltage across the film from -1.630 to -1.746 V (by 7%).", "the_film's_bulk": {"lattice": "stress-free", "atoms_in_its_cell": 12, "that_cell's_r²SCAN+rVV10_edges_A": [5.245, 5.035, 5.057], "angles_deg": [90.0, 90.0, 90.0], "gaps_eV": {"r²SCAN+rVV10": 4.59, "PBEsol": 4.03, "LDA": 3.97, "RPBE": 4.14, "TASK": 5.33, "HSE06": 5.75}, "the_polar_phase's_r²SCAN+rVV10_polarisation_across_the_film_uC_per_cm2": 54.7, "its_PBEsol_optical_permittivity": 5.22}, "the_electrodes": {"crystal": "rutile RuO₂", "face": "O-ended RuO₂(100)", "r²SCAN+rVV10_bulk_a_b_c_A": [4.474, 4.474, 3.113], "principal_strains_to_fit_the_film_percent": [-1.3, -4.0], "atomic_planes": 15, "atoms_in_its_first_plane": {"O": 6}}, "on_switching": {"about": "The downward state is the upward one inverted. Each polarity has its own lowest interfaces, so these include any change in their bonding or registry, which a real electrode may not follow. The effective screening length is ε₀ times the barrier's change over the displacement field's, and is negative where that bonding outweighs the imperfect screening.", "either_electrode": {"electron_barrier_with_the_polarisation_pointing_away_less_towards_it_eV": {"r²SCAN+rVV10": 1.63, "PBEsol": 1.47, "LDA": 1.48, "RPBE": 1.48, "TASK": 1.78, "the_methods_agree_in_sign": "yes", "PBEsol_on_a_finer_k-mesh": 1.47, "r²SCAN+rVV10_with_spin": 1.75}, "r²SCAN+rVV10_effective_screening_length_A": 0.189}}, "polarised_upwards": {"outcome": "It stays polar, with 76% of the bulk's polarisation across its middle.", "between_the_outermost_cation_planes_A": 22.77, "barriers_at_the_bottom_and_top_eV": {"HSE06's edges on r²SCAN+rVV10's line-up": {"for_electrons": [4.01, 2.38], "for_holes": [1.73, 3.36]}, "r²SCAN+rVV10": {"for_electrons": [3.59, 1.96], "for_holes": [1.0, 2.62]}, "PBEsol": {"for_electrons": [3.1, 1.63], "for_holes": [0.92, 2.39]}, "LDA": {"for_electrons": [3.05, 1.57], "for_holes": [0.91, 2.4]}, "RPBE": {"for_electrons": [3.21, 1.73], "for_holes": [0.92, 2.4]}, "TASK": {"for_electrons": [4.15, 2.37], "for_holes": [1.16, 2.94]}, "PBEsol_on_a_finer_k-mesh": {"for_electrons": [3.1, 1.64], "for_holes": [0.92, 2.38]}, "r²SCAN+rVV10_with_spin": {"for_electrons": [3.59, 1.85], "for_holes": [0.99, 2.74]}}, "upward_field_in_the_film_MV_per_cm": {"r²SCAN+rVV10": -7.2, "PBEsol": -6.5, "LDA": -6.5, "RPBE": -6.5, "TASK": -7.8}, "r²SCAN+rVV10_in_the_middle": {"upward_polarisation_of_its_structure_at_no_field_uC_per_cm2": 41.5, "upward_displacement_field_uC_per_cm2": 38.2, "strain_across_the_film_percent": 0.3}, "r²SCAN+rVV10_cation_planes_from_the_bottom": {"height_A": [0.0, 2.51, 5.08, 7.61, 10.15, 12.68, 15.22, 17.76, 20.31, 22.77], "cations'_offset_above_their_layer's_anions_A": [null, 0.19, 0.22, 0.23, 0.23, 0.23, 0.23, 0.22, 0.21, null], "that_offset_in_the_bulk_A": [0.29, 0.29, 0.29, 0.29, 0.29, 0.29, 0.29, 0.29, 0.29, 0.29], "states_at_the_Fermi_level_per_eV_and_cation": [0.056, 0.0034, 0.00042, 2.9e-05, 2.5e-06, 1.1e-06, 1.2e-05, 0.00016, 0.0024, 0.047], "nearest_phase_of_each_pair_of_neighbouring_layers": ["polar upwards", "polar upwards", "polar upwards", "polar upwards", "polar upwards", "polar upwards", "polar upwards", "polar upwards", "polar upwards, but distorted"], "cations'_mean_Bader_charge_e": [2.66, 2.67, 2.67, 2.67, 2.67, 2.67, 2.67, 2.67, 2.66, 2.62]}, "r²SCAN+rVV10_interfaces": {"bottom": {"outermost_cations_to_the_electrode's_first_plane_A": 1.7, "that_plane's_buckling_A": 0.39, "outermost_non-metals'_heights_beyond_those_cations_A": {"O": [1.09, 1.15, 1.21, 1.24, 1.3, 1.53]}, "contacts_from_the_film_to_the_electrode": [{"pair": "O–Ru", "per_nm2": 7.6, "shortest_and_mean_A": [1.82, 1.91]}, {"pair": "Hf–O", "per_nm2": 6.3, "shortest_and_mean_A": [2.12, 2.35]}, {"pair": "Zr–O", "per_nm2": 5.0, "shortest_and_mean_A": [2.14, 2.32]}, {"pair": "Zr–Ru", "per_nm2": 7.6, "shortest_and_mean_A": [2.93, 3.36]}, {"pair": "Hf–Ru", "per_nm2": 6.3, "shortest_and_mean_A": [3.06, 3.21]}], "the_film_is_reconstructed_here": "Its atoms under the outermost cations lie up to 0.7 Å from the bulk's sites.", "Bader_charge_of_the_electrode's_nearer_half_e_per_nm2": -0.75, "outermost_non-metals'_mean_Bader_charges_e": {"O": -1.04}, "search": "PET-MAD relaxed 192 structures, and DFT tried 4. In J/m² over the chosen one they had 0.00, 0.00, 0.01, 0.05 in r²SCAN+rVV10, roughly, and 0.00, 0.00, 0.00, 0.14 on PET-MAD."}, "top": {"outermost_cations_to_the_electrode's_first_plane_A": 1.48, "that_plane's_buckling_A": 0.53, "outermost_non-metals'_heights_beyond_those_cations_A": {"O": [0.77, 0.78, 0.86, 0.97, 1.06, 1.25]}, "contacts_from_the_film_to_the_electrode": [{"pair": "O–Ru", "per_nm2": 7.6, "shortest_and_mean_A": [1.85, 2.01]}, {"pair": "Hf–O", "per_nm2": 5.0, "shortest_and_mean_A": [2.02, 2.09]}, {"pair": "Zr–O", "per_nm2": 6.3, "shortest_and_mean_A": [2.03, 2.18]}, {"pair": "Hf–Ru", "per_nm2": 7.6, "shortest_and_mean_A": [2.67, 3.33]}, {"pair": "Zr–Ru", "per_nm2": 7.6, "shortest_and_mean_A": [2.96, 3.23]}], "the_film_is_reconstructed_here": "Its atoms under the outermost cations lie up to 0.7 Å from the bulk's sites.", "Bader_charge_of_the_electrode's_nearer_half_e_per_nm2": -2.38, "outermost_non-metals'_mean_Bader_charges_e": {"O": -1.15}, "search": "PET-MAD relaxed 192 structures, and DFT tried 4. In J/m² over the chosen one they had 0.00, 0.00, 0.06, 0.03 in r²SCAN+rVV10, roughly, and 0.00, 0.00, 0.05, 0.08 on PET-MAD."}}, "r²SCAN+rVV10_structure": {"formula": "O180Hf30Zr30Ru30", "cell_A": [[5.245, 0.0, 0.0], [0.005, 15.105, 0.0], [-1.728, 1.082, 37.265]], "only_these_atoms_are_printed": "those from 0.7 Å inside the outermost cations' planes to 3.7 Å outside", "atoms_x_y_z_A": "O 4.21 12.62 -3.60; O 0.96 2.34 -3.59; O 0.76 10.03 -3.54; O 2.59 7.49 -3.48; O 4.48 4.91 -3.46; Ru 2.58 13.43 -2.76; Ru 1.18 0.52 -2.73; Ru 4.41 10.89 -2.69; Ru 0.96 8.28 -2.66; Ru 2.88 5.72 -2.63; Ru 4.71 3.11 -2.63; O 2.75 11.70 -1.87; O 4.91 1.27 -1.80; O 4.55 9.12 -1.75; O 0.97 14.01 -1.65; O 1.33 6.52 -1.64; O 2.32 1.32 -1.53; O 3.29 4.02 -1.48; O 0.14 11.54 -1.30; O 3.94 6.53 -1.24; O 0.65 3.71 -1.21; O 3.56 14.04 -1.15; O 1.77 9.12 -1.09; Hf 4.99 15.06 -0.04; Zr 2.34 2.67 -0.04; Hf 4.94 5.10 -0.04; Zr 2.44 7.46 0.02; Hf 0.11 9.90 0.05; Zr 2.63 12.62 0.06; Hf 5.08 7.59 22.57; Zr 2.22 5.16 22.65; Hf 5.09 12.27 22.69; Zr 2.51 9.83 22.83; Zr 2.45 0.04 22.87; Hf 0.13 2.60 23.00; O 0.42 5.95 23.54; O 3.84 1.26 23.55; O 1.52 11.36 23.63; O 3.60 8.41 23.74; O 1.82 3.54 23.82; O 4.12 10.96 23.99; O 5.14 13.68 24.02; O 0.93 8.58 24.09; O 1.06 1.04 24.14; O 2.58 13.72 24.35; O 2.81 6.00 24.40; O 4.45 3.57 24.52; Ru 2.71 11.89 25.24; Ru 4.56 9.33 25.25; Ru 1.15 6.80 25.27; Ru 0.99 14.38 25.34; Ru 2.85 4.26 25.39; Ru 4.59 1.76 25.42; O 2.92 10.09 26.05; O 4.79 7.57 26.09; O 1.26 5.07 26.16; O 1.18 12.64 26.18; O 4.66 0.01 26.21; O 3.00 2.50 26.22"}}, "notes_on_the_results": {"doubts": ["In this stack, spin moves r²SCAN+rVV10's barriers by up to 0.113 eV (2.5% of its gap), and the voltage across the film from -1.630 to -1.746 V (by 7%)."]}, "run_times": ["r²SCAN+rVV10 relaxation of the film's bulk crystal in VASP (12 atoms): 974 s on 32 vCPUs (AMD EPYC).", "r²SCAN+rVV10, PBEsol, LDA, RPBE, TASK band edges of the film's bulk crystal in VASP (12 atoms): 110 s on 32 vCPUs (AMD EPYC).", "HSE06 band edges of the film's bulk crystal in VASP (12 atoms): 2,856 s on 32 vCPUs (AMD EPYC).", "r²SCAN+rVV10 Berry phases and PBEsol optical permittivity of the film's bulk crystal in VASP (12 atoms): 1,084 s on 32 vCPUs (AMD EPYC).", "r²SCAN+rVV10 relaxation of an electrode's bulk crystal in VASP (6 atoms): 665 s on 16 vCPUs (AMD EPYC).", "search for an interface's structure with the learned potential PET-MAD, 2 runs (162 atoms): 1,015 to 1,305 s each on 32 vCPUs (AMD EPYC).", "first relaxation of a capacitor with the learned potential PET-MAD, 8 runs (198 to 270 atoms): 19 to 27 s each on 8 vCPUs (AMD EPYC, Intel Xeon).", "r²SCAN+rVV10 relaxation of a capacitor in VASP, with steps from PET-MAD, 9 runs (198 to 270 atoms): 2,945 to 20,498 s each on 32 vCPUs (AMD EPYC, Intel Xeon).", "r²SCAN+rVV10 single point of a capacitor in VASP, with Bader charges by critic2 (270 atoms): 2,986 s on 32 vCPUs (AMD EPYC).", "PBEsol, LDA, RPBE single points of a capacitor in VASP (270 atoms): 4,036 s on 32 vCPUs (Intel Xeon).", "PBEsol single point of a capacitor in VASP (270 atoms): 2,411 s on 32 vCPUs (Intel Xeon).", "r²SCAN+rVV10 single point of a capacitor with spin in VASP (270 atoms): 6,035 s on 32 vCPUs (AMD EPYC).", "TASK single point of a capacitor in VASP (270 atoms): 3,742 s on 32 vCPUs (AMD EPYC).", "r²SCAN+rVV10 band edges and Berry phase of a crystal that repeats the film's middle in VASP (12 atoms): 82 s on 32 vCPUs (Intel Xeon)."]}